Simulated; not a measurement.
{"formula": "Zn2Mn3O8", "space_group": "C2/m", "property": "refractive index and optical absorption", "method": {"name": "r²SCAN+U by independent particles, moved to HSE06's gap, without excitons, local fields, phonons or spin–orbit coupling", "program": "dft", "known_error": "We have no test on magnets, and in our tests on 54 other crystals with direct gaps over 1.2 eV, it missed the refractive index measured below the gap by 3% on average."}, "notes": ["In a magnet one shift for all transitions is crude, and those within an ion's own shell, which colour many such crystals, are missing.", "The onsets share the error of HSE06's gap. In our tests on 44 magnetic insulators of 3d metals, HSE06 missed the measured gap, mostly an edge of absorption, by 0.7 eV on average, and was usually too wide.", "Coordinates of k are in the reciprocal axes of the conventional cell.", "The remaining notes are on the crystal's structure and ground state.", "In our tests on oxides, the gap in r²SCAN with a U missed measured ones by 0.5 eV on average, and was about as often too wide as too narrow.", "r²SCAN+U can choose the wrong magnetic order, or give one to a crystal that really has none."], "caution": "The crystal's structure or ground state is in some doubt; see the notes after the results.", "values": {"refractive_index_at_long_wavelengths": 2.36, "electronic_permittivity": 5.57, "refractive_index_at_589_nm": 2.48, "refractive_index_at_589_nm_by_polarisation": {"at 5° from a": 2.37, "along b": 2.53, "nearly perpendicular to the ab plane": 2.54}, "birefringence_at_long_wavelengths": 0.15, "birefringence_at_589_nm": 0.176, "abbe_number": 14, "onset_of_direct_absorption_at_1_per_μm_eV": 3.43, "onset_above_band_gap_eV": 0.37, "onset_of_direct_absorption_at_10_per_μm_eV": 3.86, "direct_absorption_at_589_nm_per_μm": 0, "efficiency_of_an_ideal_solar_cell_0.5_μm_thick_by_direct_absorption_percent": 1.8}, "structure": {"cell": {"a": 9.71, "b": 5.685, "c": 4.921, "beta": 101.6}, "sites": [["Zn", "4i", 0.2929, 0, 0.9021], ["Mn", "2a", 0, 0, 0], ["Mn", "4h", 0, 0.2551, 0.5], ["O", "4i", 0.1007, 0, 0.3684], ["O", "4i", 0.3943, 0, 0.6003], ["O", "8j", 0.115, 0.227, 0.865]], "relaxed_in": "r²SCAN+U (U = 1.7 eV on Mn)", "starting_structure": "a calculated one from the Open Quantum Materials Database"}, "ground_state": {"method": "r²SCAN+U", "program": "dft", "energy_above_hull_meV_per_atom": 10, "magnetic_order": "ferromagnetic", "kind_of_order_is_decided_in_this_method": false}, "notes_on_the_results": {"notes": ["Every transition is moved up by 1.29 eV, which makes the least direct gap 3.10 eV, as in HSE06. The band gap in HSE06 is 3.06 eV, and without phonons nothing is absorbed between the two.", "The transition across r²SCAN+U's least direct gap, at a point near k = (0.48, 0, −0.38), is weak: its Kane energy 2|p|²/m is 0.02 eV, as a mean over polarisations. The first transition at that point whose mean Kane energy is 1 eV or more lies 1.53 eV higher.", "Direct absorption that is under 1 per μm, but can still matter in a thick piece, begins at the least direct gap of 3.10 eV.", "Some polarisation reaches 1 per μm at 3.40 eV, and at 3.58 eV all of them do, a spread of 0.18 eV. The first polarisation lies at 33° from c and the last at 23° from a, 89° apart.", "Up to 10 eV, the mean ε₂, smoothed, has a peak of 9.1 at 5.4 eV.", "Sunlight (AM1.5G) offers 1.5 mA/cm² above the band gap of 3.06 eV, of which a film 500 nm thick on a mirror, with no reflection at its front, absorbs 0.7. With only the radiative loss of a perfect absorber with that gap, a film's efficiency would be 1.8%.", "The remaining notes are on the crystal's structure and ground state.", "The crystal lies 10 meV per atom above another structure of this formula, one built by analogy with a form of Co₂Mn₃O₈, in space group Pmn2_1.", "The magnetic order is undecided, since the lowest states are too close to rank with confidence.", "The gap depends on the order: in r²SCAN+U and on the same k-points, another state, with opposed spins and no net moment, has a gap that is 0.11 eV wider."]}, "run_times": {"this_property": ["HSE06 single point with band energies (13 atoms, 50 k-points, bands at 9 k-points, spin-polarised): 42 s on 16 vCPUs (AMD EPYC).", "r²SCAN+U single point with independent-particle optics, 2 runs (13 atoms, 384 k-points, spin-polarised): 33 s (1 k-point for the optics, 33 empty bands) and 6.1 min (48 empty bands) on 16 vCPUs (AMD EPYC).", "Together these used 2.0 vCPU-hours."]}}